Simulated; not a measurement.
{"conductor": "Co (hcp)", "space_group": "P6_3/mmc (194)", "shape": "a free-standing (0001) film", "atoms_in_the_bare_cut's_repeat": "Co6", "cover_on_the_upper_face": "H", "nominal_thickness_nm_at_PBEsol's_lattice": 1.19, "series": ["The (0001) films of Co (hcp), with H on the upper face", "Covers on the 1.19 nm (0001) film of Co (hcp)"], "about": "The ballistic conductance counts the channels that are open along the current, with the atoms at rest. It's the most that this perfect periodic structure could pass, with ideal contacts, and isn't a resistivity: a real line conducts far less once it's longer than a mean free path, and roughness can scatter its surface's states most.", "method": "Plane-wave PAW DFT in VASP, in PBEsol, r²SCAN and RPBE, at 450 eV, with the datasets H and Co, about 13 Å of vacuum and no dipole correction. The structure is PBEsol's, and in r²SCAN and RPBE it's scaled evenly to that method's own bulk volume, without being relaxed again. The self-consistent run, which gives the work function, has a Gaussian smearing of 0.06 eV, and k-points that span 60 Å or more. In its fixed potential we took the bands and their slopes at 209 k-points in PBEsol. Our own script then continued each level linearly across its cell of that mesh, found the chemical potential at 300 K, and averaged the number of open channels over the electrons' energies. The bulk's values are calculated likewise, along the same direction. The nominal thickness is that of a layer that holds the conductor's atoms at the bulk's mean volume for an atom. The adsorption energy is over the bare film and half of a molecule of H2, at 0 K and with no zero-point energy, so a negative one binds. 1 fΩ m² is 10⁻¹⁵ Ω m², and one quantum is 77.5 µS.", "structure_found_by": "It's a flat cut through the crystal. It keeps PBEsol's bulk lattice along its plane, in the shortest repeat. PBEsol relaxed all its atoms, both as cut and from a shaken start with no symmetry. The shaken one ended no lower, to within 4 meV, so PBEsol then relaxed the other. Longer repeats and other packings weren't searched, so it needn't be the lowest form, and a real film might reconstruct or break up. One H atom in each 2 of those repeats was then set on the upper face at 6 places in turn, and the whole film was shaken and relaxed in PBEsol. Those ended up to 0.03 eV apart, and PBEsol relaxed the lowest, in any symmetry that it nearly had and that cost it no energy. It did the same for the next that was over 0.02 eV higher, and this is the lower of the two. Other coverages, other orders and starts beneath the face weren't tried. The cover has one atom in every 2 repeats of the bare film, or 9.6 per nm². It's perfectly ordered, so it changes the bands but scatters nothing. Its atoms lie 2.5 Å apart, in rows that are 4.3 Å apart and run at 60° to [11-20] and 30° to [1-100]. PBEsol's relaxation has 0.1 eV of smearing, and k-points that span 40 Å or more. With those it also tried a start with parallel moments and one with mixed signs, and larger moments where a start didn't settle. As in the bulk, it was relaxed with moments, and the lowest state was kept. The other methods start from its moments. Each method's final run also started from larger moments, whose state is taken, with no further relaxation, if it's over 3 meV lower. Another magnetic order may be lower still. The bare film, with which it's compared, is magnetic.", "tests": "Our sums gave free electrons' exact conductance within 1% in one, two and three dimensions, but they can miscount at a node or a small gap, usually upwards, unless the mesh there is very fine. Several metals' bulk conductances are within about 1% of those that a second code, our DFT code, gave by another method, and CoSi's and CuAl2's within 3%. A finer mesh moved most tested bulks' by at most about 1%. In seven films, of Cu, Ru, Mo, NiAl, MoP, CoSi and NbAs, a cutoff of 600 eV, 5 Å more vacuum, denser k-points or a finer mesh for the bands moved r²SCAN's conductance by at most 1.1%, its excess energy by 0.4% and its work function by 0.03 eV (0.7%). ", "lab_check": "The conductance hasn't been checked against measurements. The work functions missed our check, on 24 clean faces of ten elements, in films of 1.5 nm or more, against Derry, Kern and Worth's recommended values (as arXiv:1902.07811 quotes them). On average r²SCAN's were 0.28 eV (5.9%) off, PBEsol's 0.20 eV (4.2%) and RPBE's 0.41 eV (8.7%), mostly too low, where our mark was 5%. Their changes between faces were 38 to 43% off, against a mark of 35%, though about 89% had the right sign.", "doubts": ["Some of these results are doubtful; see the notes after them."], "results": {"PBEsol": {"ballistic_conductance_along": {"[11-20]": {"in_quanta_of_2e2_over_h_per_nm_of_width": 15.2, "per_area_of_the_cross_section_per_fOhm_m2": 0.99, "the_bulk's_per_fOhm_m2": 1.12, "over_the_bulk's": 0.887, "over_the_bare_film's": 0.823, "quanta_with_the_chemical_potential_shifted_by_eV": {"-0.2": 14.1, "-0.1": 14.7, "+0.1": 15.8, "+0.2": 16.8}, "percent_in_the_up_spin": 44, "conductivity_over_the_bulk's_if_all_states_had_one_lifetime": 0.76}, "[1-100]": {"in_quanta_of_2e2_over_h_per_nm_of_width": 17.0, "per_area_of_the_cross_section_per_fOhm_m2": 1.11, "the_bulk's_per_fOhm_m2": 1.09, "over_the_bulk's": 1.02, "over_the_bare_film's": 0.942, "quanta_with_the_chemical_potential_shifted_by_eV": {"-0.2": 15.6, "-0.1": 16.4, "+0.1": 17.7, "+0.2": 18.8}, "percent_in_the_up_spin": 44, "conductivity_over_the_bulk's_if_all_states_had_one_lifetime": 0.956}}, "density_of_states_at_the_chemical_potential_per_eV_and_atom_of_the_conductor": 0.928, "the_bulk's_density_of_states": 0.832, "mean_of_the_two_faces'_work_functions_eV": 5.08, "adsorption_energy_eV_per_atom": -0.73, "moments_in_the_atoms'_spheres_muB": {"least": -0.02, "most": 1.69, "sum": 19.07}}, "r²SCAN": {"lengths_scaled_by": 1.0093, "ballistic_conductance_along": {"[11-20]": {"in_quanta_of_2e2_over_h_per_nm_of_width": 12.9, "per_area_of_the_cross_section_per_fOhm_m2": 0.833, "the_bulk's_per_fOhm_m2": 1.06, "over_the_bulk's": 0.785, "over_the_bare_film's": 0.829, "quanta_with_the_chemical_potential_shifted_by_eV": {"-0.2": 11.8, "-0.1": 11.9, "+0.1": 13.9, "+0.2": 14.3}, "percent_in_the_up_spin": 52, "conductivity_over_the_bulk's_if_all_states_had_one_lifetime": 0.679}, "[1-100]": {"in_quanta_of_2e2_over_h_per_nm_of_width": 14.6, "per_area_of_the_cross_section_per_fOhm_m2": 0.945, "the_bulk's_per_fOhm_m2": 1.03, "over_the_bulk's": 0.918, "over_the_bare_film's": 0.981, "quanta_with_the_chemical_potential_shifted_by_eV": {"-0.2": 13.3, "-0.1": 13.5, "+0.1": 15.7, "+0.2": 16.2}, "percent_in_the_up_spin": 52, "conductivity_over_the_bulk's_if_all_states_had_one_lifetime": 0.865}}, "density_of_states_at_the_chemical_potential_per_eV_and_atom_of_the_conductor": 0.601, "the_bulk's_density_of_states": 0.786, "mean_of_the_two_faces'_work_functions_eV": 4.92, "adsorption_energy_eV_per_atom": -0.49, "moments_in_the_atoms'_spheres_muB": {"least": -0.01, "most": 1.93, "sum": 21.98}}, "RPBE": {"lengths_scaled_by": 1.0247, "ballistic_conductance_along": {"[11-20]": {"in_quanta_of_2e2_over_h_per_nm_of_width": 14.0, "per_area_of_the_cross_section_per_fOhm_m2": 0.893, "the_bulk's_per_fOhm_m2": 1.07, "over_the_bulk's": 0.838, "over_the_bare_film's": 0.811, "quanta_with_the_chemical_potential_shifted_by_eV": {"-0.2": 13.6, "-0.1": 13.6, "+0.1": 14.6, "+0.2": 16.0}, "percent_in_the_up_spin": 43, "conductivity_over_the_bulk's_if_all_states_had_one_lifetime": 0.701}, "[1-100]": {"in_quanta_of_2e2_over_h_per_nm_of_width": 16.1, "per_area_of_the_cross_section_per_fOhm_m2": 1.02, "the_bulk's_per_fOhm_m2": 1.04, "over_the_bulk's": 0.986, "over_the_bare_film's": 0.954, "quanta_with_the_chemical_potential_shifted_by_eV": {"-0.2": 14.9, "-0.1": 15.3, "+0.1": 16.7, "+0.2": 17.9}, "percent_in_the_up_spin": 45, "conductivity_over_the_bulk's_if_all_states_had_one_lifetime": 0.909}}, "density_of_states_at_the_chemical_potential_per_eV_and_atom_of_the_conductor": 0.975, "the_bulk's_density_of_states": 0.903, "mean_of_the_two_faces'_work_functions_eV": 4.77, "adsorption_energy_eV_per_atom": -0.36, "moments_in_the_atoms'_spheres_muB": {"least": -0.02, "most": 1.76, "sum": 20.16}}}, "agreement_on_the_conductance_per_area": {"[11-20]": {"range_across_methods_as_percent_of_their_mean": 17, "it_is": "below the bulk's in every method"}, "[1-100]": {"range_across_methods_as_percent_of_their_mean": 16, "it_is": "within 3% of the bulk's in at least one method"}}, "inside_the_film": {"about": "In PBEsol. The shares of the conductance along [11-20] weigh each state by its projections on the atoms' spheres, which favour d orbitals.", "layers": 6, "spacings_of_the_top_layers_in_the_bulk_and_here_A": [[1.981, 1.94], [1.981, 2.002], [1.981, 1.96]], "the_cover": {"atoms_per_nm2": 9.6, "height_over_the_conductor's_highest_atom_A": 0.94, "bonds_within_1.25_times_its_shortest_A": {"Co": [1.69, 1.69, 1.76]}, "percent_of_the_conductance": 0.3}, "percent_of_the_conductance_by_layer_from_the_top": [["Co2", 19.8], ["Co2", 14.1], ["Co2", 16.1], ["Co2", 17.3], ["Co2", 13.5], ["Co2", 18.9]]}, "structure_in_PBEsol": {"repeat_A": [[3.681, 2.1252, 0.0], [-1.227, 2.1252, 0.0]], "currents'_directions": {"[11-20]": [1.0, 0.0, 0.0], "[1-100]": [0.0, -1.0, 0.0]}, "atoms_A": [["Co", 2.453, 1.314, 7.565], ["Co", 1.224, 0.605, 9.493], ["Co", 2.449, 1.312, 11.504], ["Co", 1.219, 0.602, 13.466], ["Co", 2.452, 1.314, 15.47], ["Co", 1.218, 0.602, 17.419], ["Co", 3.68, 3.44, 7.568], ["Co", 2.451, 2.73, 9.491], ["Co", 3.675, 3.437, 11.506], ["Co", 2.448, 2.728, 13.464], ["Co", 3.681, 3.44, 15.465], ["Co", 2.463, 2.737, 17.395], ["H", 1.192, 2.003, 18.359]], "their_moments_muB": [1.69, 1.61, 1.57, 1.55, 1.64, 1.39, 1.69, 1.61, 1.57, 1.57, 1.56, 1.63, -0.02]}, "notes_on_the_results": {"doubts": ["Of the bare film. A start with moments didn't settle or gave no result, so a lower magnetic state may be missed."]}, "run_times": ["PBEsol relaxation of a bulk crystal, in VASP, 2 runs (2 atoms): 19 to 57 s each on 16 vCPUs (AMD EPYC).", "PBEsol bands of a bulk crystal, in VASP (2 atoms): 169 s on 16 vCPUs (AMD EPYC).", "r²SCAN relaxation of a bulk crystal, in VASP, 2 runs (2 atoms): 47 to 175 s each on 16 vCPUs (AMD EPYC).", "r²SCAN bands of a bulk crystal, in VASP (2 atoms): 511 s on 16 vCPUs (AMD EPYC).", "RPBE relaxation of a bulk crystal, in VASP, 2 runs (2 atoms): 31 to 58 s each on 16 vCPUs (AMD EPYC).", "RPBE bands of a bulk crystal, in VASP (2 atoms): 154 s on 16 vCPUs (AMD EPYC).", "PBEsol relaxation of a film, in VASP, 13 runs (6 to 13 atoms): 86 to 5,483 s each on 16 vCPUs (AMD EPYC, Intel Xeon).", "PBEsol single point of a film, in VASP, 13 runs (6 to 13 atoms): 64 to 5,551 s each on 16 vCPUs (AMD EPYC, Intel Xeon).", "PBEsol bands of a film, in VASP, 2 runs (6 to 13 atoms): 345 to 1,889 s each on 16 vCPUs (AMD EPYC).", "PBEsol single point of a bulk crystal, in VASP (2 atoms): 36 s on 16 vCPUs (AMD EPYC).", "r²SCAN bands of a film, in VASP, 2 runs (6 to 13 atoms): 558 to 4,693 s each on 16 vCPUs (Intel Xeon).", "r²SCAN single point of a film, in VASP, 4 runs (6 to 13 atoms): 718 to 5,685 s each on 16 vCPUs (AMD EPYC, Intel Xeon).", "r²SCAN single point of a bulk crystal, in VASP (2 atoms): 75 s on 16 vCPUs (AMD EPYC).", "RPBE bands of a film, in VASP, 2 runs (6 to 13 atoms): 264 to 1,804 s each on 16 vCPUs (AMD EPYC, Intel Xeon).", "RPBE single point of a film, in VASP, 4 runs (6 to 13 atoms): 218 to 1,219 s each on 16 vCPUs (AMD EPYC).", "RPBE single point of a bulk crystal, in VASP (2 atoms): 36 s on 16 vCPUs (AMD EPYC).", "PBEsol relaxation of a molecule, in VASP, 2 runs (2 atoms): 6 to 11 s each on 16 vCPUs (AMD EPYC, Intel Xeon).", "PBEsol single point of a molecule, in VASP (2 atoms): 7 s on 16 vCPUs (AMD EPYC).", "r²SCAN relaxation of a molecule, in VASP, 2 runs (2 atoms): 26 to 31 s each on 16 vCPUs (AMD EPYC).", "r²SCAN single point of a molecule, in VASP (2 atoms): 12 s on 16 vCPUs (AMD EPYC).", "RPBE relaxation of a molecule, in VASP, 2 runs (2 atoms): 6 to 25 s each on 16 vCPUs (AMD EPYC).", "RPBE single point of a molecule, in VASP (2 atoms): 8 s on 16 vCPUs (AMD EPYC)."]}